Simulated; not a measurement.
{"formula": "Zr4Mo2C3P3", "space_group": "C2/c", "property": "relaxed structure and formation energy", "method": {"name": "r²SCAN", "program": "dft", "known_error": "On compounds other than oxides and halides in our tests, it missed measured formation enthalpies by 0.06 eV per atom and volumes by 1.6% on average. Its competing phases and elements may have used any of our builds. Put on one zero, their energies agreed within 0.13 meV per atom in nine of ten, but about one magnetic run in fifty ended in another state."}, "notes": ["A learned potential took the relaxation's first steps, and DFT finished it. No distortion of lower symmetry was looked for, except any that an order of spins or orbitals brings, so the crystal may be unstable against one.", "The hull is built from a list of measured and predicted phases of these elements, in the same method. Most of those were relaxed by a learned potential and then loosely by DFT, which in a few left the potential's cell as it was.", "In our tests the cohesive energies of 22 transition metals missed by 0.4 eV per atom on average, and a compound carries its elements' errors in proportion.", "The states at the Fermi level are averaged over about 0.1 eV.", "A label such as Zr1 counts that element's sites, in the structure's order.", "The formation energy is relative to ω-Zr (lower in r²SCAN than its usual form), bcc Mo, graphite and black P (measured enthalpies usually start from red P or else from white P, which lies higher).", "Our list of phases has no other structure of this formula, so none was compared."], "structure": {"cell": {"a": 10.049, "b": 5.82, "c": 12.371, "beta": 105.54}, "sites": [["Zr", "8f", 0.1191, 0.0802, 0.1068], ["Zr", "8f", 0.2131, 0.0849, 0.3932], ["Mo", "8f", 0.0588, 0.4134, 0.9125], ["C", "4c", 0.25, 0.25, 0], ["C", "8f", 0.0826, 0.2516, 0.5001], ["P", "4e", 0, 0.8821, 0.25], ["P", "8f", 0.1514, 0.4322, 0.2511]], "relaxed_in": "r²SCAN", "before_relaxation": {"source": "a calculated one from the Open Quantum Materials Database", "space_group": "C2/c", "cell": {"a": 10.021, "b": 5.802, "c": 12.48, "beta": 105.35}, "sites": [["Zr", "8f", 0.1191, 0.0797, 0.107], ["Zr", "8f", 0.2126, 0.0852, 0.393], ["Mo", "8f", 0.0592, 0.4133, 0.9123], ["C", "4c", 0.25, 0.25, 0], ["C", "8f", 0.0822, 0.2531, 0.5002], ["P", "4e", 0, 0.8803, 0.25], ["P", "8f", 0.1506, 0.4329, 0.2509]]}}, "values": {"formation_energy_eV_per_atom": -0.948, "energy_above_hull_meV_per_atom": 54, "cohesive_energy_eV_per_atom": 6.53, "band_gap_eV": 0.0, "states_at_fermi_level_per_eV_per_atom": 0.29, "unenhanced_sommerfeld_coefficient_mJ_per_K2_per_mol_of_atoms": 0.68, "density_g_per_cm3": 6.53, "volume_Å3_per_atom": 14.52, "magnetic_order": "none", "dimensions_of_bonding": 3, "is_polar": false, "nearest_neighbours_Å": {"Mo–C": 2.16, "Zr–C": 2.31, "Mo–P": 2.58}, "neighbours": {"Zr1 and Zr2": "3 C at 2.31 to 2.33 Å, 3 P at 2.64 to 2.68 Å, 4 Mo at 3.01 to 3.42 Å and 6 Zr at 3.18 to 3.41 Å [ZrC₃P₃ octahedron, angles 83 to 95°]", "Mo": "3 C (1 at 2.16 and 2 at 2.21 Å), 3 P (1 at 2.58, 1 at 2.59 and 1 at 2.66 Å), 1 Mo at 2.91 Å and 8 Zr at 3.01 to 3.42 Å [MoC₃P₃ octahedron, angles 70 to 100°]", "C1": "2 Mo at 2.16 Å and 4 Zr (2 at 2.32 and 2 at 2.33 Å)", "C2": "2 Mo at 2.21 Å and 4 Zr (2 at 2.31 and 2 at 2.33 Å)", "P1 and P2": "2 Mo at 2.58 to 2.66 Å and 4 Zr at 2.64 to 2.68 Å"}, "lowest_mixture_of_other_formulas": [{"formula": "ZrMoC2", "space_group": "P6_3/mmc", "share_of_atoms": 0.5, "formation_energy_eV_per_atom": -0.589, "structure_is_from": "our own calculations"}, {"formula": "ZrP", "space_group": "P6_3/mmc", "share_of_atoms": 0.417, "formation_energy_eV_per_atom": -1.557, "structure_is_from": "the Materials Project"}, {"formula": "MoP", "space_group": "P-6m2", "share_of_atoms": 0.083, "formation_energy_eV_per_atom": -0.709, "structure_is_from": "the Materials Project"}], "energy_above_that_mixture_meV_per_atom": 54}, "notes_on_the_results": {"notes": ["Through its 3 C and 3 P, each Zr shares a face with 1 Zr, edges with 5 Zr and 4 Mo, and corners with 5 Zr (Zr–C/P–Zr 127 to 180°) and 4 Mo. Through its 3 C and 3 P, Mo shares a face with 1 Mo, edges with 8 Zr and 1 Mo, and corners with 8 Zr and 1 Mo (Mo–C–Mo 180°).", "No lower state came from starting with parallel or opposed spins."]}, "run_times": {"relaxation_and_ground_state": ["The learned potential PET-MAD, first guess at the structure, which DFT may not use (24 atoms): 12 s on 4 vCPUs (AMD EPYC).", "r²SCAN single point (24 atoms, 30 k-points, spin-polarised): 26 s on 4 vCPUs (AMD EPYC).", "r²SCAN single point, 11 runs: from 6 s (24 atoms, 96 k-points, light settings) to 33 s (48 atoms, 50 k-points, spin-polarised, light settings) on 16 vCPUs, summing to 3.3 min.", "r²SCAN relaxation (24 atoms, 144 k-points, 6 steps): 23 s on 16 vCPUs (AMD EPYC).", "r²SCAN single point with band energies (24 atoms, 144 k-points, bands at 183 k-points): 30 s on 16 vCPUs (AMD EPYC).", "Together these used 69 vCPU-minutes."]}}